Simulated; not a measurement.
{"formula": "RbNa2B6O10Cl", "space_group": "P2_12_12_1", "property": "relaxed structure and formation energy", "method": {"name": "r²SCAN", "program": "dft", "known_error": "On oxides and halides in our tests, it missed measured formation enthalpies by 0.07 eV per atom and volumes by 1% on average. Its competing phases and elements may have used any of our builds. Put on one zero, their energies agreed within 0.13 meV per atom in nine of ten, but about one magnetic run in fifty ended in another state."}, "notes": ["The hull is built from a list of measured and predicted phases of these elements, in the same method. Most of those were relaxed by a learned potential and then loosely by DFT, which in a few left the potential's cell as it was.", "A label such as Na1 counts that element's sites, in the structure's order.", "Our list of phases has no other structure of this formula, so none was compared.", "The gap in r²SCAN is typically 20 to 30% too narrow, by our tests."], "values": {"formation_energy_eV_per_atom": -2.526, "energy_above_hull_meV_per_atom": 1, "cohesive_energy_eV_per_atom": 6.01, "band_gap_eV": 5.79, "gap_is_direct": false, "least_direct_gap_eV": 5.83, "density_g_per_cm3": 2.54, "volume_Å3_per_atom": 12.79, "magnetic_order": "none", "dimensions_of_bonding": 3, "is_polar": false, "nearest_neighbours_Å": {"B–O": 1.35, "Na–O": 2.28, "Na–Cl": 2.73, "Rb–O": 2.97}, "neighbours": {"Rb": "8 O at 2.97 to 3.72 Å and 2 Cl at 3.23 and 3.27 Å [4 more O at 4.16 to 4.22 Å]", "Na1": "4 O at 2.28 to 2.61 Å and 1 Cl at 2.73 Å [NaO₄Cl square pyramid; 3 more O at 3.19 to 3.27 Å]", "Na2": "6 O (4 at 2.47 to 2.60 and 2 at 2.99 to 3.00 Å) and 2 Cl at 2.86 and 3.52 Å [distorted NaO₆Cl₂ hexagonal bipyramid]", "B1, B2 and B4": "3 O at 1.35 to 1.37 Å", "B3, B5 and B6": "4 O at 1.43 to 1.52 Å", "O1 and O2": "2 B at 1.37 to 1.48 Å (122° apart) and 2 Na at 2.50 to 2.61 Å", "O3": "2 B at 1.35 and 1.44 Å (128° apart), 1 Na at 2.99 Å and 1 Rb at 3.31 Å", "O4": "2 B at 1.35 and 1.44 Å (129° apart), 2 Na at 3.00 and 3.20 Å and 1 Rb at 3.62 Å", "O5, O6, O7 and O8": "2 B at 1.37 to 1.47 Å (122 to 124° apart), 1 Na at 2.28 to 2.47 Å and 1 Rb at 2.97 to 3.10 Å", "O9": "3 B (1 at 1.51 and 2 at 1.52 Å)", "O10": "2 B at 1.36 and 1.43 Å (135° apart) and 1 Rb at 3.33 Å", "Cl": "3 Na (1 at 2.73, 1 at 2.86 and 1 at 3.52 Å, the nearest two 104° apart) and 2 Rb at 3.23 and 3.27 Å"}, "shortest_distances_of_other_pairs_Å": {"Na–B": 2.95, "Rb–B": 3.33, "Na–Na": 3.98}, "lowest_mixture_of_other_formulas": [{"formula": "Rb5B19O31", "space_group": "C2/c", "share_of_atoms": 0.5, "formation_energy_eV_per_atom": -2.592, "structure_is_from": "the Materials Project"}, {"formula": "Na3B7O12", "space_group": "P-1", "share_of_atoms": 0.4, "formation_energy_eV_per_atom": -2.548, "structure_is_from": "the Materials Project"}, {"formula": "NaCl", "space_group": "Fm-3m", "share_of_atoms": 0.091, "formation_energy_eV_per_atom": -2.098, "structure_is_from": "the Materials Project"}, {"formula": "RbCl", "space_group": "Fm-3m", "share_of_atoms": 0.009, "formation_energy_eV_per_atom": -2.225, "structure_is_from": "the Materials Project"}], "energy_above_that_mixture_meV_per_atom": 1}, "measured": ["Measured at an unlisted temperature: a = 8.325 Å, b = 9.654 Å and c = 12.754 Å (Bai et al., Inorganic Chemistry, 2014; COD 4341161). The relaxed volume is 0.2% smaller. In the measured cell, the relaxed fractional coordinates put every atom within 0.12 Å of its measured place. One Na atom's nearest Cl in the measured crystal lies at 2.96 Å, and in the relaxed one those two lie 2.86 Å apart. Either the calculation or the measurement may be at fault, since published coordinates are often much less sure than the cell.", "Measured: volume 12.81 Å³/atom (296 K, diffraction)."], "structure": {"cell": {"a": 8.381, "b": 9.59, "c": 12.731}, "sites": [["Rb", "4a", 0.0233, 0.2447, 0.2644], ["Na", "4a", 0.0435, 0.2825, 0.7592], ["Na", "4a", 0.2426, 0.4958, 0.036], ["B", "4a", 0.0377, 0.2357, 0.9884], ["B", "4a", 0.0438, 0.7602, 0.9779], ["B", "4a", 0.1141, 0.0009, 0.9213], ["B", "4a", 0.1999, 0.0051, 0.7269], ["B", "4a", 0.2131, 0.1367, 0.5591], ["B", "4a", 0.2115, 0.8666, 0.5601], ["O", "4a", 0.0093, 0.1236, 0.9239], ["O", "4a", 0.0091, 0.8774, 0.9202], ["O", "4a", 0.0574, 0.151, 0.5133], ["O", "4a", 0.0651, 0.8439, 0.504], ["O", "4a", 0.174, 0.2459, 0.0471], ["O", "4a", 0.1848, 0.882, 0.6737], ["O", "4a", 0.183, 0.7479, 0.0331], ["O", "4a", 0.2067, 0.1291, 0.6744], ["O", "4a", 0.2128, 0.9985, 0.0208], ["O", "4a", 0.2195, 0.0036, 0.8326], ["Cl", "4a", 0.2415, 0.5156, 0.312]], "relaxed_in": "r²SCAN", "before_relaxation": {"source": "a measured one from the Crystallography Open Database", "space_group": "P2_12_12_1", "cell": {"a": 8.325, "b": 9.654, "c": 12.754}, "sites": [["Rb", "4a", 0.02, 0.2478, 0.262], ["Na", "4a", 0.0394, 0.2798, 0.7577], ["Na", "4a", 0.2292, 0.4967, 0.0354], ["B", "4a", 0.0415, 0.2345, 0.9871], ["B", "4a", 0.0484, 0.7617, 0.9779], ["B", "4a", 0.117, 0.0007, 0.9218], ["B", "4a", 0.1996, 0.0047, 0.727], ["B", "4a", 0.2084, 0.1355, 0.5598], ["B", "4a", 0.2085, 0.8672, 0.5609], ["O", "4a", 0.011, 0.1216, 0.9252], ["O", "4a", 0.014, 0.8771, 0.9202], ["O", "4a", 0.0506, 0.1507, 0.515], ["O", "4a", 0.0581, 0.8444, 0.508], ["O", "4a", 0.1779, 0.2445, 0.0459], ["O", "4a", 0.1864, 0.8824, 0.6746], ["O", "4a", 0.1872, 0.7492, 0.0336], ["O", "4a", 0.204, 0.1276, 0.6744], ["O", "4a", 0.2188, 0.999, 0.0201], ["O", "4a", 0.221, 0.0044, 0.8322], ["Cl", "4a", 0.2415, 0.5128, 0.3042]]}}, "notes_on_the_results": {"notes": ["DFT reaches this structure both by itself and after a learned potential has taken the relaxation's first steps. No distortion of lower symmetry was looked for, except any that an order of spins or orbitals brings, so the crystal may be unstable against one.", "Through its 4 O and 1 Cl, Na1 shares an edge with 1 Na, and corners with 2 Na (Na–Cl/O–Na 104 to 121°) and 8 B. Through its 6 O and 2 Cl, Na2 shares edges with 1 Na and 3 B, and corners with 4 Na and 6 B. Through its 3 to 4 O, each B shares an edge with 0 to 1 Na, and corners with 2 to 3 Na and 3 to 5 B (B–O–B 117 to 135°). That count leaves out Rb.", "The formation energy is relative to bcc Rb, bcc Na, α-rhombohedral B, O₂ molecules and Cl₂ molecules.", "The relaxed crystal is itself among the listed phases, one from the Materials Project, and the Materials Project or the COD lists a sample in its space group.", "No moments survive from a start with parallel spins.", "The band gap is indirect, from the zone-boundary point k = (0.5, 0, 0) to Γ. The least direct gap lies at Γ. Here k is in the reciprocal axes of the conventional cell."]}, "run_times": {"relaxation_and_ground_state": ["The learned potential PET-MAD, first guess at the structure, which DFT may not use (80 atoms): 35 s on 4 vCPUs (AMD EPYC).", "r²SCAN single point, 3 runs (80 atoms): from 22 s (12 k-points, spin-polarised) to 41 s (54 k-points) on 16 vCPUs (AMD EPYC), summing to 92 s.", "r²SCAN relaxation, 2 runs (80 atoms): 12 s (8 k-points, 4 steps) and 41 s (12 k-points, 7 steps) on 16 vCPUs (AMD EPYC).", "r²SCAN single point with band energies, 2 runs (80 atoms, 12 k-points): 43 s (bands at 19 k-points) and 65 s (bands at 48 k-points) on 16 vCPUs (AMD EPYC).", "Together these used 70 vCPU-minutes."]}}